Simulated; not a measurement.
{"formula": "Ba3MnSb2O6", "space_group": "P-3m1", "property": "lattice thermal conductivity", "of": {"temperature_K": 600}, "method": {"name": "the phonons' Boltzmann equation with three-phonon, four-phonon and isotope scattering but none by electrons or spins, and wave-like tunnelling between branches, on forces from r²SCAN+U", "program": "The DFT code, phono3py 4.13 and FourPhonon 1.3, with our own scripts for the force constants", "known_error": "In our tests near 300 K, some in PBEsol, crystals that were too anharmonic for this method or had imaginary modes came out at 0.3 to 4 times the measured value."}, "notes": ["The crystal is taken as perfectly ordered, and any mixing of its elements on one kind of site, as in a solid solution, would usually lower the conductivity, and greatly if their masses differ widely.", "An element's sites are numbered in the order in which the structure lists them.", "The supercells' electrons are smeared by 0.2 eV, which weakens any anomaly that comes from the Fermi surface.", "Wavevectors q are in the reciprocal axes of the conventional cell.", "The values leave out spin–orbit coupling.", "The remaining notes are on the crystal's structure and ground state.", "A non-collinear magnetic order, of which none was calculated, may be lower.", "r²SCAN+U can choose the wrong magnetic order, or give one to a crystal that really has none."], "caution": "Some of these results are doubtful; see the notes after them.", "values": {"conductivity_W_per_m_K": null}, "structure": {"cell": {"a": 5.887, "c": 7.021}, "sites": [["Ba", "1a", 0, 0, 0], ["Ba", "2d", "1/3", "2/3", 0.3586], ["Mn", "1b", 0, 0, 0.5], ["Sb", "2d", "1/3", "2/3", 0.8509], ["O", "6i", 0.1723, 0.8277, 0.6834]], "relaxed_in": "r²SCAN+U (U = 1.7 eV on Mn)", "starting_structure": "a calculated one from the Alexandria database"}, "ground_state": {"method": "r²SCAN+U", "program": "dft", "energy_above_hull_meV_per_atom": 106, "magnetic_order": "antiferromagnetic", "kind_of_order_is_decided_in_this_method": false}, "notes_on_the_results": {"notes": ["The conductivity isn't settled, since in displacements as large as thermal motion's at 600 K the cubic forces are 33.9% of the harmonic ones, and we trust force constants of the lattice at rest only up to 30%. The fitted force constants give no imaginary phonon.", "Its phonons' widths are on average 9.3% of their frequencies, where we trust this perturbation theory only up to 8%. The solution itself came to 1.25 W/(m K), as a mean over directions. That and the figures below may be far off, and count as no values. In our tests, crystals that were too anharmonic mostly came out at 0.4 to 0.9 times their measured conductivities, but CuI at 4 times. The force constants were fitted to the forces in 46 randomly displaced supercells, without the long-range forces of Born charges, which need a gap.", "By direction, the solution came to 1.27 W/(m K) in the plane of a and b, and 1.20 along c.", "The forces are those of the antiferromagnetic state that was calculated, at 0 K. Its spins or orbitals then have less symmetry than the crystal, so the fit averages the force constants over their domains, and misses the harmonic forces by 1.4%. Heat that the spins carry is left out, and so is their scattering of phonons. That scattering would lower the lattice's part, above all where the spins are disordered. In r²SCAN+U the crystal has no gap, or one of under 0.1 eV. Heat that electrons carry, which is most of a good metal's, is left out, and so is their scattering of phonons. In our test, InAs, InSb and black phosphorus, whose calculated gaps are under 0.1 eV, came within 13% of their measured conductivities. Cu, TiC and θ-TaN came within 15% of the lattice's part in published calculations that have that scattering, but W was 4 times as high. Al was about 2 to 3.5 times as high as published even without it. TiN, HfN, TaC and NbC, which were checked for their high values, were 4 to 9 times as high as published lattice parts.", "The heat capacity is 2.28 MJ/(m³ K). In displacements as large as classical thermal motion's, the cubic forces are 34% of the harmonic ones. The strongest bonds set that figure, which says little of a loosely held atom. Over all the modes, most of which carry little heat, the phonons' widths are on average 9.3% of their frequencies. Four-phonon collisions make 14% of the scattering of those that carry the heat.", "Half of the heat is carried by phonons below 47 cm⁻¹, and nine tenths below 146, in a spectrum that reaches 609 and whose widest gap runs from 397 to 442. Half is carried by free paths of over 9.3 nm, in modes that hold 0.80% of the heat capacity. Half is carried by phonons that are faster than 2.4 km/s, and half by those that live longer than 3.8 ps. These medians follow whichever modes still carry the heat, so more scattering can raise them.", "By frequency, in steps of 25 cm⁻¹ from zero, the shares of the heat are 9, 44, 25, 5, 4, 3, 2, 1, 1 and 1%, with 5% above 250. By branch, counted from the lowest at each wavevector, the first 6 carry 25, 29, 24, 2, 1 and 1%, and the other 30 together 18%.", "These are the 8 modes with the largest shares of the heat on this mesh of 729 wavevectors, each with its number of equivalent wavevectors, its frequency, speed and lifetime, and their joint share: branch 3 at q = (1/9, 0, 0), ×6, 34 cm⁻¹, 4.3 km/s, 8.6 ps, 5.4%; branch 3 at q = (0, 0, 1/9), ×2, 27 cm⁻¹, 4.9 km/s, 22 ps, 4.3%; branch 2 at q = (0, 1/9, 1/9), ×6, 28 cm⁻¹, 3.0 km/s, 13 ps, 3.1%; branch 2 at q = (1/9, 0, 1/9), ×6, 26 cm⁻¹, 3.0 km/s, 12 ps, 3.1%; branch 3 at q = (1/9, 0, 1/9), ×6, 40 cm⁻¹, 4.0 km/s, 6.3 ps, 2.8%; branch 2 at q = (1/9, 0, 0), ×6, 20 cm⁻¹, 2.7 km/s, 11 ps, 2.8%; branch 3 at q = (0, 1/9, 1/9), ×6, 37 cm⁻¹, 3.8 km/s, 7.0 ps, 2.7%; branch 1 at q = (1/9, 0, 0), ×6, 17 cm⁻¹, 2.4 km/s, 12 ps, 2.4%. The modes nearest Γ also stand for the longer waves that the mesh misses, so their shares, and those of the lowest frequencies, depend on the mesh.", "It would be 13% higher without four-phonon scattering, the same with one isotope of each element, and the same by relaxation times. Tunnelling between modes gives 26% of it, or 0.33 W/(m K), which is left out of the shares of the heat above. Our own correction for the longest sound waves, which phono3py's mesh samples poorly, gives 10% of the conductivity. In grains of 100 nm, whose walls scatter every phonon, it is 1.11 W/(m K), or 89% as much. That includes 0.33 W/(m K) of tunnelling, which was calculated again with the walls' scattering added to the modes' widths. Of the heat in those grains, tunnelling aside, half is carried below 53 cm⁻¹ and nine tenths below 160, and the lowest three branches carry 74%. With tunnelling, the conductivity within such a grain is 1.16 W/(m K) along a, 1.16 along b and 1.01 along c. Tunnelling isn't calculated again for the mean values without four-phonon scattering and with one isotope of each element, but is held at 0.33 W/(m K).", "By the fitted force constants, the lowest optical mode at Γ is 89 cm⁻¹, moving the atoms mostly perpendicular to c, with 90% of its kinetic energy on Ba (50% on Ba2 and 40% on Ba1); and the lowest mode of the waves that double the cell, at A, is 50 cm⁻¹, moving the atoms mostly perpendicular to c, with 64% of its kinetic energy on Ba (64% on Ba2) and 17% on Sb. A mode can be low because its atoms are heavy, so these shares needn't show which atom is held most loosely.", "At 600 K its phonons are strongly damped. Heat then also shifts their frequencies, which is left out, and can change the value by a third or more.", "A separate calculation of its harmonic spectrum, by frozen waves, found no imaginary mode at its own wavevectors.", "The remaining notes are on the crystal's structure and ground state.", "The magnetic order is undecided, since the lowest states are too close to rank with confidence.", "In its magnetic order, a distortion shifts atoms by up to 0.01 Å, which is averaged out in the structure that is given.", "The crystal comes out as a metal with its U, which suits insulators: a U favours moments, and an order of charges or orbitals that would open a gap can be missed."]}, "run_times": {"this_property": ["Drawing of randomly displaced supercells: 2 s on 4 vCPUs (Intel Xeon).", "r²SCAN+U single point, 50 runs (spin-polarised): from 2.4 min (72 atoms, 18 k-points) to 19 min (120 atoms, 32 k-points) on 16 vCPUs (AMD EPYC), summing to 4.9 h.", "phono3py and FourPhonon, phonon Boltzmann transport with three-phonon scattering and randomly sampled four-phonon processes, after a fit of force constants to given forces (12 atoms, 729 three-phonon q-points): 3.8 min on 16 vCPUs (AMD EPYC).", "Together these used 80 vCPU-hours."]}}